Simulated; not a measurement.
{"formula": "Li5MnBr8", "space_group": "Cmmm", "property": "magnetocrystalline anisotropy and orbital moments", "method": {"name": "r²SCAN with spin–orbit coupling, in the projected form, by second variation", "program": "dft", "known_error": "Our tests hardly cover such a crystal, and so don't give its error. r²SCAN has no unique form for spins that can tilt. On 60 random magnets with small cells, in the DFT code but with older PAW data and coarser k-meshes, the spin–orbit part in its multicollinear form, which we trust less, differed from the projected form's by a median of 21%, and had the other sign for 6. In the projected form, second variation came within 10% of self-consistent runs for 56 of the 58 of those that had both."}, "notes": ["These values belong to the calculated collinear order, which may well not be the real one, and another order would have others.", "None of the insulators with first-row d³ or high-spin d⁵ ions that we set against measurement had a measured anisotropy over 0.3 meV per magnetic atom. Where the calculated one was larger, PBE and r²SCAN have differed by as much as a factor of two or three.", "The anisotropy is for 0 K, and includes the dipolar energy. We haven't tested the orbital moments against measurements.", "An element's sites are numbered as they come in the structure.", "The remaining notes are on the crystal's structure and ground state.", "In our tests on five chlorides and bromides, the gap in r²SCAN with a U was up to 1.5 eV too narrow.", "r²SCAN+U can choose the wrong magnetic order, or give one to a crystal that really has none."], "caution": "Some of these results are doubtful; see the notes after them.", "structure": {"cell": {"a": 7.633, "b": 11.31, "c": 7.593}, "sites": [["Li", "2a", 0, 0, 0], ["Li", "8m", 0.25, 0.25, 0.2442], ["Mn", "2d", 0, 0, 0.5], ["Br", "4i", 0, 0.2496, 0], ["Br", "4j", 0, 0.243, 0.5], ["Br", "8o", 0.2329, 0, 0.2661]], "relaxed_in": "r²SCAN+U (U = 1.7 eV on Mn)", "starting_structure": "a guess, made by putting other elements into a structure that a learned potential had relaxed, and scaling its cell"}, "values": {"anisotropy_constant_MJ_per_m3": 0.22, "anisotropy_energy_meV_per_magnetic_atom": 0.45, "easy_axis": "[−0.22 1 0]", "hard_axis": "[1 0.10 0]", "direction_is_clear_of_the_known_error": null, "orbital_moments_μB": {"spins along [−0.22 1 0]": {"Mn": 0.037, "Br2": 0.001, "Br3": 0.011}, "spins along c": {"Mn": 0.025, "Br2": 0.004, "Br3": 0.008}}}, "ground_state": {"method": "r²SCAN+U", "program": "dft", "energy_above_hull_meV_per_atom": 25, "magnetic_order": "antiferromagnetic", "kind_of_order_is_decided_in_this_method": false}, "notes_on_the_results": {"notes": ["In the calculated order, spins are opposed in half of the Mn–Mn pairs at 6.82 Å and in none at 7.59 Å. The real crystal's pattern can be another.", "These values may be far off, even in sign, since it is an insulator whose Mn has 4 of one spin's d orbitals, and none of the other's, over 80% full.", "Spin–orbit coupling is added to the collinear state by second variation. In r²SCAN the spin moments within atomic spheres are Mn ±3.87, Br2 ±0.05, Br3 ±0.04 μB. This calculation leaves out the U, so its moments and gap differ from the ground state's. Without spin–orbit coupling, and on a rough k-mesh, the gap is about 0.5 eV.", "The easiest direction comes out as [−0.22 1 0]. Spins along c cost 0.45 meV per magnetic atom more, and along [1 0.10 0], the hardest, 0.48. The barrier between the first two is K = 0.218 MJ/m³. The order has less symmetry than the crystal, and this is for the domain whose spins are reversed by the shortest step along [1 −1 0] and kept by that along [110].", "In meV per magnetic atom, the energy along c less that along [−0.22 1 0] is made of +0.44 from spin–orbit coupling in second variation and +0.00 from the dipolar fields between the atoms (without a sample's shape). Half the change in each element's spin–orbit energy is Li +0.00, Mn −0.07, Br +0.49. That splits what two elements cause together equally between them, and would add up to the first part if second order were exact.", "Orbital moments are means over a site's atoms, projected on orthogonalised (Löwdin) atomic orbitals, in second variation, and positive where parallel to the atom's spin.", "The dipolar part is summed over the spin density of the run without spin–orbit coupling. It leaves out each atom's field on itself, taking an atom to be all the points that lie nearest to it.", "In its projected form, r²SCAN sees the spin density only along the direction that is being tested, so a tilt of the spins away from that direction has no exchange field.", "The finest k-mesh has 192 points, with a smearing of 0.05 eV. The directions are compared by their free energies at that smearing. The PAW data and the cutoff, of 528 eV, are the defaults of the DFT code.", "The remaining notes are on the crystal's structure and ground state.", "The magnetic order is undecided, since the lowest states are too close to rank with confidence.", "The gap depends on the order: in r²SCAN+U and on the same k-points, another state, with a net moment of 4.0 μB per formula unit, has a gap that is 0.13 eV narrower."]}, "run_times": {"this_property": ["r²SCAN single point (28 atoms, 24 k-points, spin-polarised): 10 s on 8 vCPUs (Intel Xeon).", "NumPy and SciPy, dipolar sum over the spin density: 12 s on 8 vCPUs (Intel Xeon).", "r²SCAN single point with force-theorem magnetic anisotropy, continued from the converged state, 2 runs (28 atoms, 24 k-points, spin-polarised): 50 s and 2.3 min (192-point k-mesh for the non-self-consistent bands) on 8 vCPUs (Intel Xeon).", "Together these used 28 vCPU-minutes."]}}